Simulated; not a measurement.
{"formula": "KCoSbF6", "space_group": "P3", "property": "refractive index and optical absorption", "method": {"name": "r²SCAN+U by independent particles, moved to HSE06's gap, without excitons, local fields, phonons or spin–orbit coupling", "program": "our DFT code", "known_error": "We have no test on magnets, and in our tests on 54 other crystals with direct gaps over 1.2 eV, it missed the refractive index measured below the gap by 3% on average."}, "notes": ["In a magnet one shift for all transitions is crude, and those within an ion's own shell, which colour many such crystals, are missing. If p, d or f levels of Sb form a band edge, spin–orbit coupling mixes them, which can brighten a weak or forbidden transition, though not one that parity forbids, and can shrink the spread between polarisations.", "The onsets share the error of HSE06's gap. In our tests on 44 magnetic insulators of 3d metals, HSE06 missed the measured gap, mostly an edge of absorption, by 0.7 eV on average, and was usually too wide.", "Coordinates of k are in the reciprocal axes of the conventional cell.", "The remaining notes are on the crystal's structure and ground state.", "In our tests on five chlorides and bromides, the gap in r²SCAN with a U was up to 1.5 eV too narrow. We have tested no fluoride, whose gap may be several eV too narrow.", "r²SCAN+U can choose the wrong magnetic order, or give one to a crystal that really has none."], "caution": "Some of these results are doubtful; see the notes after them.", "structure": {"cell": {"a": 5.795, "c": 4.605}, "sites": [["K", "1a", 0, 0, 0], ["Co", "1b", "1/3", "2/3", 0.3816], ["Sb", "1c", "2/3", "1/3", 0.4722], ["F", "3d", 0.063, 0.333, 0.5763], ["F", "3d", 0.4445, 0.405, 0.1727]], "relaxed_in": "r²SCAN+U (U = 2.3 eV on Co)", "starting_structure": "a calculated one from the Alexandria database"}, "values": {"refractive_index_at_long_wavelengths": 1.6, "electronic_permittivity": 2.56, "refractive_index_at_589_nm": 1.62, "refractive_index_at_589_nm_by_polarisation": {"across c": 1.65, "along c": 1.56}, "birefringence_at_long_wavelengths": 0.082, "birefringence_at_589_nm": 0.09, "abbe_number": 42, "onset_of_direct_absorption_at_1_per_μm_eV": 4.93, "onset_above_band_gap_eV": 0.12, "onset_of_direct_absorption_at_10_per_μm_eV": 5.89, "direct_absorption_at_589_nm_per_μm": 0, "efficiency_of_an_ideal_solar_cell_0.5_μm_thick_by_direct_absorption_percent": 0.0}, "ground_state": {"method": "r²SCAN+U", "program": "our DFT code", "energy_above_hull_meV_per_atom": 77, "magnetic_order": "ferromagnetic", "kind_of_order_is_decided_in_this_method": false}, "repeats": [{"of": "an absorption spectrum", "report": ["Optical spectrum by independent particles, in VASP with r²SCAN+U, on the structure that r²SCAN+U relaxed in our DFT code, without excitons, local fields, phonons or spin–orbit coupling. It takes from our DFT code what the highest bands add to ε₁. VASP's own direct gap at our DFT code's k-point is 3.66 eV, against 3.82 in our DFT code. VASP's spectrum is moved to the first run's gaps in HSE06, which weren't repeated here.", "It gives: Kane energy of the transition across the least direct gap, 0.02 eV; photon energy at which absorption reaches 1 per μm, 4.94 eV; height of the onset of absorption above the band gap, 0.13 eV; absorption coefficient at 589 nm, 0.00 per μm; refractive index at 589 nm, 1.61; birefringence at 589 nm, 0.088; electronic permittivity by independent particles, 2.53; Abbe number, 43.7; long-wave birefringence by independent particles, 0.080; limiting solar efficiency of a film 500 nm thick, 0.0%."]}], "notes_on_the_results": {"notes": ["Every transition is moved up by 1.08 eV, which makes the least direct gap 4.90 eV, as in HSE06. The band gap in HSE06 is 4.81 eV, and without phonons nothing is absorbed between the two.", "The transition across r²SCAN+U's least direct gap, at a point near k = (0.33, 0.33, 0.04), is weak: its Kane energy 2|p|²/m is 0.03 eV, as a mean over polarisations (0.04 across c and 0.00 along c). The first transition at that point whose mean Kane energy is 1 eV or more lies 1.53 eV higher.", "Some polarisation reaches 1 per μm at 4.92 eV, but from 5.13 to 5.67 eV none does, and only at 5.70 eV do they all. By axis, it is first reached at 4.92 eV across c and 5.67 eV along c. In between, the strongest absorption falls back to 0.00 per μm, at 5.54 eV.", "Up to 12 eV, the mean ε₂, smoothed by 0.1 eV, has peaks of 0.56 at 5.9 eV, 2.6 at 6.9 eV, 2.7 at 7.5 eV and 2.1 at 9.9 eV.", "A weaker band lies below the main absorption, and the onset at 1 per μm may be either's.", "The remaining notes are on the crystal's structure and ground state.", "The magnetic order is undecided, since the lowest states are too close to rank with confidence.", "The gap depends on the order: in r²SCAN+U and on the same k-points, another state, with opposed spins and no net moment, has a gap that is 0.18 eV wider."]}, "run_times": {"this_property": ["Our DFT code, HSE06 single point with band energies (9 atoms, 4×4×4 k-mesh, bands at 2 k-points, spin-polarised): 42 s on 16 vCPUs (Intel Xeon).", "Our DFT code, r²SCAN+U single point with independent-particle optics (9 atoms, 384 k-points, 77 bands, k·p interpolation between the k-points, spin-polarised): 67 s on 16 vCPUs (Intel Xeon).", "Our DFT code, r²SCAN+U single point with independent-particle optics (9 atoms, 384 k-points, 1 k-point for the optics, 22 empty bands, spin-polarised): 58 s on 16 vCPUs (Intel Xeon).", "Together these used 45 vCPU-minutes."]}}